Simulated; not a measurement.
{"formula": "Li3Y2PaTe6", "space_group": "C2/m", "property": "altermagnetism and spin splitting", "method": {"name": "r²SCAN+rVV10", "program": "dft", "known_error": "Its classing of a given order agreed with a second analysis for all 137 antiferromagnets in our tests, so it is as sure as the calculated order and structure."}, "notes": ["These values belong to the calculated collinear order, which may well not be the real one, and another order would have others.", "The values leave out spin–orbit coupling.", "The remaining notes are on the crystal's structure and ground state.", "Few compounds of Pa have been made, so a missing competing phase is likelier than usual.", "A partly filled 5f shell has several states in r²SCAN, and a calculation can end in one that is up to 0.1 eV per atom above the lowest, with another gap and another ranking of the magnetic orders. In our tests, r²SCAN's volumes for metals with moments on uranium, plutonium or americium ran from 6% too small to 15% too large.", "DFT can miss strong correlation in the 5f bands of protactinium, so the real states at the Fermi level may be quite different.", "r²SCAN+rVV10 can give a metal moments that are too large, or that the real one lacks, and can choose the wrong order."], "caution": "The crystal's structure or ground state is in some doubt; see the notes after the results.", "values": {"is_altermagnet": false, "largest_spin_moment_within_a_sphere_μB": 1.31}, "structure": {"cell": {"a": 7.498, "b": 12.965, "c": 7.481, "beta": 109.53}, "sites": [["Li", "2a", 0, 0, 0], ["Li", "4g", 0, 0.3334, 0], ["Y", "4h", 0, 0.1674, 0.5], ["Pa", "2d", 0, 0.5, 0.5], ["Te", "4i", 0.2493, 0, 0.7588], ["Te", "8j", 0.2449, 0.1681, 0.2407]], "relaxed_in": "r²SCAN+rVV10", "starting_structure": "a calculated one from the Alexandria database"}, "ground_state": {"method": "r²SCAN+rVV10", "program": "dft", "energy_above_hull_meV_per_atom": 29, "magnetic_order": "antiferromagnetic"}, "notes_on_the_results": {"notes": ["In the calculated order, spins are opposed in half of the Pa–Pa pairs at 7.49 Å and in none at 8.64 Å. The real crystal's pattern can be another.", "It isn't an altermagnet, since a translation takes one spin's atoms to the other's, which makes the two spins' bands the same at every k-point. None of the orders that were searched is one.", "The remaining notes are on the crystal's structure and ground state.", "The moments on protactinium are the spins alone, without the orbital moment, which opposes the spin and is usually as large or larger. The real moments on protactinium, and their order, may be quite different, and in many such metals they vanish."]}}